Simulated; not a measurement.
{"formula": "La2UPuN6", "space_group": "P2_1/c", "property": "band gap", "method": {"name": "HSE06, without phonons or spin–orbit coupling", "program": "dft", "known_error": "We have no test on such magnets, and in our tests on four magnetic dioxides of actinides HSE06 missed the measured gap by 0.3 eV on average."}, "notes": ["Spin–orbit coupling, which is left out, splits a partly filled f shell, and may change this gap markedly.", "The remaining notes are on the crystal's structure and ground state.", "A partly filled 5f shell has several states in r²SCAN, and a calculation can end in one that is up to 0.1 eV per atom above the lowest, with another gap and another ranking of the magnetic orders. In our tests against measurement, r²SCAN bound U₂N₃ too strongly, by 0.12 to 0.15 eV per atom, though it had UN's formation energy right.", "r²SCAN puts the filled 5f levels of plutonium too high and the empty ones too low, so the real gap may be much wider than r²SCAN's.", "r²SCAN can choose the wrong magnetic order, or give one to a crystal that really has none."], "caution": "The crystal's structure or ground state is in some doubt; see the notes after the results.", "structure": {"cell": {"a": 5.892, "b": 6.063, "c": 10.256, "beta": 123.97}, "sites": [["La", "4e", 0.2618, 0.0463, 0.7554], ["U", "2a", 0, 0, 0], ["Pu", "2d", 0.5, 0, 0.5], ["N", "4e", 0.1398, 0.0285, 0.2353], ["N", "4e", 0.2902, 0.6846, 0.05], ["N", "4e", 0.3285, 0.1949, 0.0446]], "relaxed_in": "r²SCAN", "starting_structure": "a calculated one from the Alexandria database"}, "values": {"band_gap_eV": 1.91, "gap_type": "direct", "valence_top_at": "Γ", "conduction_bottom_at": "Γ", "least_direct_gap_eV": 1.91, "band_gap_with_spin_orbit_eV": null}, "ground_state": {"method": "r²SCAN", "program": "dft", "energy_above_hull_meV_per_atom": 31, "band_gap_eV": 0.76, "band_gap_with_spin_orbit_eV": 0.55, "magnetic_order": "ferromagnetic", "kind_of_order_is_decided_in_this_method": false}, "notes_on_the_results": {"notes": ["Both edges belong to the majority spin.", "HSE06 with spin–orbit coupling isn't set up here for magnets. The change that the coupling makes in r²SCAN would leave a gap of 1.70 eV, but what it does to this partly filled shell there needn't hold in HSE06.", "The remaining notes are on the crystal's structure and ground state.", "The ground state's moments on plutonium are the spins alone, without the orbital moments that spin–orbit coupling brings. The real moments on plutonium, and their order, may be quite different, or they may vanish.", "The magnetic order is undecided, since the lowest states are too close to rank with confidence.", "The gap depends on the order: in r²SCAN and on the same k-points, another state, with opposed spins and no net moment, has a gap that is 0.14 eV wider."]}, "run_times": {"this_property": ["HSE06 single point with band energies, 2 runs (20 atoms, 24 k-points, bands at 5 k-points, spin-polarised): 9.6 to 11 min each on 16 vCPUs (Intel Xeon).", "PBEsol+U single point, 2 runs (20 atoms, 8 k-points, spin-polarised): 44 to 49 s each on 4 vCPUs (Intel Xeon).", "PBEsol+U search for the lowest filling of the orbitals (20 atoms, 8 k-points, spin-polarised, light settings): 1.7 min on 4 vCPUs (Intel Xeon).", "Together these used 5.8 vCPU-hours."]}}